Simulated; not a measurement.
{"formula": "Hf2FeRu", "space_group": "P4/mmm", "property": "electric field gradients and quadrupole couplings", "method": {"name": "r²SCAN", "program": "dft", "known_error": "In our tests on 74 crystals, none a known magnet or with a U, 83 quadrupole couplings lay typically 10% from the measured ones, but small ones can be far off, and in four salts with nearly degenerate d orbitals Fe's Mössbauer splittings were mostly 1.6 to 3 times too large."}, "notes": ["The gradients are for atoms at rest. Vzz is the tensor's principal value of largest size. A coupling is the size of eQVzz/h, for the isotope's tabulated quadrupole moment Q (Stone, IAEA, INDC(NDS)-0833, 2021).", "Spin–orbit coupling is left out, which can move the gradients at and beside Hf. In our tests it moved some heavy elements' by next to nothing, and Bi's in Bi₂Se₃ by over half.", "The gradients are those of the magnetic state, whose order, uneven filling of the orbitals or slight distortion can give a site a gradient or an asymmetry that the structure's symmetry forbids. Where it makes a site's atoms differ, the largest is given. An NQR line leaves out the hyperfine field of that order, which would split it.", "The remaining notes are on the crystal's structure and ground state.", "r²SCAN puts the magnetic metals Cr, Fe and Co too low in energy beside many of their compounds, so one that has been made can seem unstable, most of all where that element is among its competing phases.", "r²SCAN can give a metal moments that are too large, or that the real one lacks, and can choose the wrong order."], "caution": "Some of these results are doubtful; see the notes after them.", "values": {"sites": {"Hf": {"Vzz_1e21_V_per_m2": 0.85, "asymmetry": 0.0, "Vzz_axis": "along c", "isotope": "177Hf", "quadrupole_coupling_size_MHz": 69.0, "highest_NQR_line_MHz": 14.8}, "Fe": {"Vzz_1e21_V_per_m2": 0.38, "asymmetry": 0.0}, "Ru": {"Vzz_1e21_V_per_m2": null}}}, "structure": {"cell": {"a": 3.195, "c": 6.343}, "sites": [["Hf", "2g", 0, 0, 0.2433], ["Fe", "1c", 0.5, 0.5, 0], ["Ru", "1d", 0.5, 0.5, 0.5]], "relaxed_in": "r²SCAN", "starting_structure": "a calculated one from the Alexandria database"}, "ground_state": {"method": "r²SCAN", "program": "dft", "energy_above_hull_meV_per_atom": 34, "magnetic_order": "antiferromagnetic"}, "notes_on_the_results": {"notes": ["In 10²¹ V/m², Vzz comes out as +0.35 (asymmetry 0.00) at Ru. That isn't given as a value, since it changes much with the k-points.", "At Fe, a coarser mesh of k-points may change the gradient by up to a quarter, or by 0.04 × 10²¹ V/m² where it is small."]}, "run_times": {"this_property": ["r²SCAN single point with electric field gradients, 2 runs (8 atoms, spin-polarised): 40 s (1,452 k-points) and 50 s (3,240 k-points) on 16 vCPUs (AMD EPYC)."]}}